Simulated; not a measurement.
{"formula": "KPbF3", "space_group": "P2_13", "property": "Bader charges", "method": {"name": "r²SCAN, with Bader's analysis of the density", "program": "our DFT code", "known_error": "In our tests on over 100 crystals, our DFT code's and VASP's mean charges of an element differed by 0.01 e in the median, and by about 0.3 e at most, in perchlorates, where our DFT code's match a calculation with all the electrons."}, "notes": ["A Bader charge is not an oxidation state: in a salt it's usually smaller, and in an alloy it also counts how the atoms share the space.", "Our own script averages the atoms' charges, and gives any maximum of the density on a bond between two like atoms of a non-metal or metalloid to those atoms.", "The values leave out spin–orbit coupling.", "The remaining notes are on the crystal's structure and ground state.", "Without spin–orbit coupling, the gap in r²SCAN of a halide of Tl or Pb is typically about 10% too narrow.", "With spin–orbit coupling a gap in r²SCAN is usually too narrow, so it needn't be nearer the real one than the gap without."], "caution": "The crystal's structure or ground state is in some doubt; see the notes after the results.", "structure": {"cell": {"a": 7.45}, "sites": [["K", "4a", 0.3743, 0.3743, 0.3743], ["Pb", "4a", 0.6542, 0.6542, 0.6542], ["F", "12b", 0.0295, 0.2753, 0.9035]], "relaxed_in": "r²SCAN", "starting_structure": "a calculated one from the Alexandria database"}, "values": {"mean_charges_e": {"K": 0.89, "Pb": 1.58, "F": -0.82}, "mean_basin_volumes_Å3": {"K": 20.1, "Pb": 23.6, "F": 18.1}}, "ground_state": {"method": "r²SCAN", "program": "our DFT code", "energy_above_hull_meV_per_atom": 42, "magnetic_order": "none"}, "notes_on_the_results": {"notes": ["The basins leave out 5% of the cell, where the density is under 0.001 electrons per bohr³.", "The remaining notes are on the crystal's structure and ground state.", "The crystal lies 42 meV per atom above another structure of this formula, one from our own calculations in space group R-3."]}, "run_times": {"this_property": ["Our DFT code, r²SCAN single point with Bader charges (20 atoms, 5×5×5 k-mesh): 20 s on 4 vCPUs (Intel Xeon)."]}}